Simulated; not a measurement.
{"material": "amorphous SiO₂/largely crystalline HfO₂ with an oxide layer of 75% V and 25% Nb", "family": "dipole layers between amorphous silica and largely crystalline hafnia", "design": {"dopant": "V", "codopant": "Nb", "share": 25}, "added_cations_1e14_per_cm2": {"Nb": 1.81, "V": 5.44}, "method": "Learned potentials made this structure. NEP89 quenched the two films, and PET-MAD relaxed them, and then, with every mass set to 25 u, melted the middle of the stack at 5000 K, held it at 3200 K for 4.5 ps, cooled it to 1400 K in 9 ps and then to 100 K, and relaxed it. r²SCAN at 500 eV (PAW, Γ point, dipole correction) then relaxed it for up to 12 steps, towards 0.12 eV/Å. Atoms tagged 0 stayed where the potentials put them, and those tagged 2 moved as one body. The undoped stacks' and crystalline oxides' values were calculated beforehand in the DFT code, with the same PAW files. A threshold shift is the vacuum step of a blank, which is the same stack with a layer of HfO₂, less this stack's.", "check_against_measurements": "This method missed its check: for six elements, differences between mean shifts were 0.32 V off, where 0.25 was allowed and predicting no change gives 0.44. That supports a large change's direction, and not its size. The other quantities are unchecked. No measured shift was compared for Nb. No measured shift was compared for V.", "limits": "There is no silicon channel, gate metal or fixed charge, and the layer was put at the interface by hand. The potentials have no explicit long-range electrostatics. PET-MAD's energies favour large dipoles more than r²SCAN's do, so it probably exaggerates differences between layers. The slab's free faces can set its gap. The melt's height is fixed by an assumed volume for each oxide, which the added thickness mostly repeats.", "note": "This is one small glass. Its step scatters from glass to glass by 0.6 to 1.2 V, depending on the layer, so only the mean of many is a prediction. A state's shares are as the DFT code divides it among the atoms, and another division would give other shares.", "zero_of_the_shifts": "The blank only adds HfO₂ to HfO₂, which should shift nothing, yet its vacuum step lies 0.26 ± 0.05 V from that of the stack with no layer, for an unknown cause. So the zero of these shifts is unsure by about that much, and those from the blank were mostly more negative than the measured ones.", "threshold_shift_of_all_cells_V": {"mean": -0.271, "standard_error": 0.072, "cells": 125, "mean_from_the_stack_with_no_layer": -0.012}, "r2SCAN": {"vacuum_step_hafnia_less_silica_eV": -3.198, "slab_gap_eV": 0.833, "highest_filled_state_shares": {"O": 0.95, "Si": 0.05, "Hf": 0.0, "V": 0.0, "Nb": 0.0}, "lowest_empty_state_shares": {"O": 0.27, "Si": 0.0, "Hf": 0.01, "V": 0.7, "Nb": 0.01}, "threshold_shift_V": 2.314, "largest_force_left_eV_per_angstrom": 0.114, "dopants": {"Nb": {"effective_coordination_number": 4.1, "oxygen_bond_angstrom": 1.874, "share_of_its_oxygens_on_Si": 0.22, "share_of_its_oxygens_on_Hf": 0.33}, "V": {"effective_coordination_number": 3.72, "oxygen_bond_angstrom": 1.7, "share_of_its_oxygens_on_Si": 0.05, "share_of_its_oxygens_on_Hf": 0.45}}, "Si_O_Si_bridges": 47, "oxygens_on_one_Si": 3, "O_O_bonds": 0}, "structure_from_the_learned_potentials": {"cell_angstrom": [10.5, 10.5, 30.0], "elements": "O Si O O O O Si O O O Si O O Si O O Si Si Si O O Si O O O Si Si O Si O O O Si O O Si Si O O Si O Si O Si O O O O Si Si O O Si O O Si O O Si O O O O O O O Si O O O Si O O O Hf O O O O O Hf O O Hf O O Hf O O O Hf O O O Hf O O O Hf O Hf O O O O O O O O O O O Hf O O Hf Hf Hf O O Hf O O Hf Hf Hf Hf Hf Hf Hf O O O Hf Hf Hf O O O O O O Hf O O O V V V O O O O V O O O V O O O O O O O O V Nb O O Nb O", "tags": "0100100010110011011101001011001101001001100010000001001000010111011011111122122211121122122121122121112221121222221121222221212221111111211112121111111111111111111111111111", "positions_angstrom": [[7.891, 5.193, 6.369], [9.29, 1.771, 10.532], [6.822, 0.282, 8.099], [1.609, 0.13, 8.05], [2.121, 1.124, 10.177], [0.536, 1.276, 5.928], [8.693, 3.921, 7.033], [8.406, 7.182, 8.07], [10.105, 10.424, 14.35], [0.491, 7.145, 7.963], [9.201, 4.636, 10.155], [7.812, 1.645, 9.895], [2.058, 3.404, 5.419], [9.74, 7.282, 9.009], [9.483, 6.319, 10.262], [6.936, 8.921, 10.048], [4.563, 2.6, 8.308], [2.246, 7.9, 11.381], [1.73, 4.934, 10.752], [7.549, 4.849, 10.631], [5.439, 8.671, 7.802], [9.918, 9.346, 11.168], [3.94, 5.146, 5.281], [1.858, 6.798, 5.69], [3.005, 5.07, 9.792], [4.308, 0.776, 5.979], [6.267, 5.713, 10.948], [3.411, 8.502, 12.358], [6.03, 9.64, 8.953], [7.02, 7.79, 5.896], [5.984, 9.427, 12.461], [3.918, 0.607, 12.004], [7.302, 1.797, 8.365], [9.815, 8.804, 9.635], [4.41, 7.724, 5.535], [0.564, 7.515, 6.366], [7.077, 8.552, 11.622], [9.622, 7.086, 5.739], [4.414, 2.258, 5.23], [3.734, 0.935, 10.424], [9.736, 0.458, 11.383], [1.221, 1.483, 8.852], [6.127, 2.892, 8.406], [3.434, 6.524, 6.016], [5.312, 4.852, 12.008], [3.928, 3.719, 7.353], [5.436, 10.142, 5.622], [4.317, 1.161, 7.571], [8.194, 6.815, 6.49], [3.628, 3.622, 5.764], [8.135, 2.38, 7.081], [1.872, 3.884, 12.028], [0.884, 2.815, 6.348], [3.536, 6.479, 7.626], [10.188, 1.634, 9.193], [1.424, 10.497, 6.428], [8.848, 4.271, 8.594], [2.868, 0.084, 5.691], [5.616, 8.594, 6.186], [9.356, 3.246, 11.179], [0.703, 9.109, 6.109], [6.66, 7.016, 11.84], [0.454, 4.541, 9.931], [4.721, 10.292, 9.754], [10.112, 3.799, 6.26], [4.17, 2.403, 9.863], [3.744, 6.404, 9.227], [1.507, 2.741, 7.865], [5.297, 6.218, 9.714], [8.64, 8.757, 12.027], [4.41, 9.747, 12.742], [2.984, 7.698, 9.925], [3.44, 3.468, 17.775], [6.29, 8.876, 20.445], [10.132, 0.644, 23.24], [8.384, 10.028, 22.953], [10.095, 0.854, 21.169], [6.632, 9.706, 24.765], [8.383, 7.304, 22.761], [8.379, 2.054, 22.754], [10.035, 4.876, 19.438], [3.161, 6.156, 21.112], [2.892, 3.244, 20.512], [4.881, 8.558, 24.342], [10.197, 5.951, 21.139], [10.491, 5.923, 13.767], [1.38, 8.56, 24.346], [1.38, 4.782, 22.956], [5.391, 7.775, 15.317], [4.881, 10.029, 22.95], [8.38, 3.305, 24.34], [6.606, 1.136, 21.008], [8.382, 4.779, 22.954], [6.802, 6.362, 17.203], [8.318, 7.807, 20.659], [3.132, 2.013, 24.709], [3.136, 7.264, 24.718], [8.129, 1.296, 18.909], [6.631, 5.893, 23.244], [1.582, 0.708, 18.998], [9.459, 8.172, 17.643], [5.852, 9.747, 17.376], [4.879, 4.781, 22.954], [6.628, 7.265, 24.713], [6.63, 2.013, 24.707], [8.682, 6.527, 19.023], [5.308, 3.929, 19.867], [4.877, 7.306, 22.758], [1.451, 5.585, 19.201], [4.879, 2.055, 22.754], [10.127, 2.012, 24.712], [1.38, 10.03, 22.953], [3.13, 0.644, 23.238], [1.378, 7.308, 22.763], [2.98, 8.533, 19.912], [8.605, 2.146, 20.597], [8.382, 8.558, 24.344], [3.33, 4.809, 19.355], [3.13, 9.706, 24.766], [1.377, 2.057, 22.756], [4.88, 3.305, 24.339], [10.133, 9.704, 24.769], [10.128, 7.262, 24.722], [1.244, 7.344, 20.583], [10.13, 5.895, 23.247], [1.405, 1.724, 20.631], [1.379, 3.308, 24.342], [6.633, 0.642, 23.238], [3.13, 5.896, 23.246], [6.724, 10.433, 19.108], [10.133, 8.467, 20.978], [9.914, 6.539, 16.422], [8.318, 9.098, 18.99], [6.693, 5.215, 19.121], [4.713, 7.558, 20.598], [4.708, 2.159, 20.704], [6.63, 4.454, 24.767], [6.658, 6.314, 20.938], [3.283, 0.389, 16.937], [9.86, 3.778, 17.646], [3.326, 5.684, 13.98], [10.13, 4.453, 24.77], [2.024, 9.511, 18.188], [3.129, 4.454, 24.769], [0.703, 8.036, 18.664], [8.132, 4.071, 20.03], [6.443, 6.514, 15.586], [4.15, 1.922, 17.4], [4.704, 4.639, 13.62], [8.724, 4.28, 15.271], [4.298, 10.012, 14.354], [8.775, 1.59, 16.165], [10.485, 3.143, 20.26], [9.326, 5.873, 14.997], [3.207, 8.382, 16.89], [7.214, 3.754, 17.532], [5.241, 2.069, 16.275], [8.583, 3.229, 16.733], [4.998, 1.268, 18.884], [1.325, 3.726, 14.924], [8.474, 9.161, 16.126], [5.825, 5.026, 14.994], [7.92, 6.793, 14.603], [0.929, 8.839, 11.594], [1.75, 6.347, 11.704], [0.271, 9.772, 16.961], [9.557, 10.474, 15.824], [1.642, 4.825, 13.646], [4.796, 6.294, 19.031], [4.178, 3.167, 13.78], [4.499, 9.426, 16.139], [3.228, 0.823, 21.178]]}, "structure_after_r2SCAN": {"cell_angstrom": [10.5, 10.5, 30.0], "elements": "O Si O O O O Si O O O Si O O Si O O Si Si Si O O Si O O O Si Si O Si O O O Si O O Si Si O O Si O Si O Si O O O O Si Si O O Si O O Si O O Si O O O O O O O Si O O O Si O O O Hf O O O O O Hf O O Hf O O Hf O O O Hf O O O Hf O O O Hf O Hf O O O O O O O O O O O Hf O O Hf Hf Hf O O Hf O O Hf Hf Hf Hf Hf Hf Hf O O O Hf Hf Hf O O O O O O Hf O O O V V V O O O O V O O O V O O O O O O O O V Nb O O Nb O", "tags": "0100100010110011011101001011001101001001100010000001001000010111011011111122122211121122122121122121112221121222221121222221212221111111211112121111111111111111111111111111", "positions_angstrom": [[7.891, 5.193, 6.369], [9.286, 1.766, 10.535], [6.822, 0.282, 8.099], [1.609, 0.13, 8.05], [2.125, 1.124, 10.18], [0.536, 1.276, 5.928], [8.693, 3.921, 7.033], [8.406, 7.182, 8.07], [10.221, 10.39, 14.359], [0.491, 7.145, 7.963], [9.212, 4.63, 10.147], [7.811, 1.645, 9.9], [2.058, 3.404, 5.419], [9.74, 7.282, 9.009], [9.516, 6.31, 10.262], [6.94, 8.911, 10.045], [4.563, 2.6, 8.308], [2.25, 7.88, 11.386], [1.754, 4.914, 10.754], [7.563, 4.865, 10.625], [5.439, 8.671, 7.802], [9.917, 9.336, 11.17], [3.94, 5.146, 5.281], [1.858, 6.798, 5.69], [3.023, 5.056, 9.792], [4.308, 0.776, 5.979], [6.276, 5.716, 10.934], [3.412, 8.481, 12.375], [6.03, 9.64, 8.953], [7.02, 7.79, 5.896], [5.991, 9.419, 12.459], [3.908, 0.586, 12.011], [7.302, 1.797, 8.365], [9.807, 8.803, 9.641], [4.41, 7.724, 5.535], [0.564, 7.515, 6.366], [7.08, 8.541, 11.613], [9.622, 7.086, 5.739], [4.414, 2.258, 5.23], [3.736, 0.927, 10.422], [9.734, 0.448, 11.392], [1.221, 1.483, 8.852], [6.127, 2.892, 8.406], [3.434, 6.524, 6.016], [5.342, 4.818, 11.993], [3.928, 3.719, 7.353], [5.436, 10.142, 5.622], [4.317, 1.161, 7.571], [8.194, 6.815, 6.49], [3.628, 3.622, 5.764], [8.135, 2.38, 7.081], [1.932, 3.854, 12.026], [0.884, 2.815, 6.348], [3.536, 6.479, 7.626], [10.191, 1.633, 9.207], [1.424, 10.497, 6.428], [8.848, 4.271, 8.594], [2.868, 0.084, 5.691], [5.616, 8.594, 6.186], [9.348, 3.242, 11.183], [0.703, 9.109, 6.109], [6.649, 7.009, 11.85], [0.47, 4.514, 9.958], [4.726, 10.278, 9.772], [10.112, 3.799, 6.26], [4.182, 2.394, 9.871], [3.745, 6.396, 9.217], [1.507, 2.741, 7.865], [5.295, 6.217, 9.718], [8.639, 8.746, 12.035], [4.418, 9.728, 12.73], [2.978, 7.678, 9.934], [3.589, 3.434, 17.799], [6.407, 8.853, 20.46], [10.271, 0.634, 23.26], [8.523, 10.018, 22.973], [10.24, 0.841, 21.189], [6.771, 9.696, 24.785], [8.522, 7.294, 22.781], [8.519, 2.045, 22.774], [10.176, 4.847, 19.443], [3.301, 6.134, 21.136], [3.03, 3.227, 20.538], [5.02, 8.549, 24.362], [10.316, 5.937, 21.149], [10.605, 5.95, 13.809], [1.52, 8.55, 24.366], [1.52, 4.772, 22.976], [5.497, 7.736, 15.358], [5.02, 10.019, 22.97], [8.52, 3.296, 24.36], [6.748, 1.114, 21.03], [8.521, 4.77, 22.974], [6.902, 6.294, 17.218], [8.474, 7.757, 20.672], [3.272, 2.003, 24.729], [3.275, 7.255, 24.738], [8.275, 1.247, 18.934], [6.77, 5.883, 23.264], [1.759, 0.716, 19.001], [9.602, 8.163, 17.654], [5.971, 9.73, 17.386], [5.018, 4.771, 22.974], [6.767, 7.255, 24.733], [6.77, 2.004, 24.727], [8.817, 6.494, 19.021], [5.445, 3.905, 19.904], [5.017, 7.296, 22.778], [1.592, 5.566, 19.231], [5.018, 2.045, 22.774], [10.267, 2.002, 24.732], [1.52, 10.02, 22.973], [3.27, 0.634, 23.258], [1.517, 7.298, 22.783], [3.12, 8.509, 19.93], [8.741, 2.118, 20.607], [8.522, 8.548, 24.364], [3.469, 4.775, 19.365], [3.269, 9.696, 24.786], [1.517, 2.047, 22.776], [5.019, 3.296, 24.359], [10.272, 9.695, 24.789], [10.268, 7.253, 24.742], [1.391, 7.322, 20.594], [10.27, 5.886, 23.267], [1.544, 1.705, 20.644], [1.519, 3.298, 24.362], [6.772, 0.633, 23.258], [3.269, 5.886, 23.266], [6.854, 10.392, 19.118], [10.276, 8.439, 21.0], [10.045, 6.514, 16.46], [8.452, 9.053, 19.014], [6.832, 5.179, 19.133], [4.854, 7.522, 20.611], [4.845, 2.134, 20.721], [6.77, 4.444, 24.787], [6.798, 6.289, 20.96], [3.418, 0.378, 16.938], [10.001, 3.746, 17.652], [3.429, 5.592, 14.013], [10.27, 4.443, 24.79], [2.156, 9.498, 18.197], [3.268, 4.444, 24.789], [0.838, 8.031, 18.696], [8.278, 4.045, 20.053], [6.557, 6.46, 15.594], [4.291, 1.882, 17.407], [4.804, 4.567, 13.614], [8.838, 4.263, 15.297], [4.347, 9.968, 14.364], [8.914, 1.568, 16.18], [10.624, 3.115, 20.25], [9.445, 5.859, 15.03], [3.319, 8.37, 16.906], [7.349, 3.706, 17.571], [5.4, 2.041, 16.299], [8.716, 3.203, 16.747], [5.141, 1.249, 18.9], [1.368, 3.704, 14.921], [8.621, 9.148, 16.157], [5.955, 4.984, 14.979], [8.037, 6.787, 14.64], [0.924, 8.806, 11.606], [1.786, 6.316, 11.73], [0.42, 9.769, 16.979], [9.7, 10.46, 15.838], [1.724, 4.79, 13.64], [4.934, 6.26, 19.051], [4.314, 3.08, 13.776], [4.627, 9.377, 16.126], [3.366, 0.807, 21.202]]}, "run_times": ["melt and quench of 2 cells with the learned potential PET-MAD, 64 runs (172 atoms): 3,737 to 7,446 s each on 4 vCPUs (AMD EPYC, Intel Xeon).", "r²SCAN relaxation, 128 runs (172 atoms): 113 to 1,363 s each on 16 vCPUs (AMD EPYC, Intel Xeon).", "HSE06 single point, 4 runs (172 atoms): 660 to 1,230 s each on 16 vCPUs (AMD EPYC, Intel Xeon)."]}